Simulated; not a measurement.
{"formula": "Cu2Au3Al2", "space_group": "Immm", "property": "electric field gradients and quadrupole couplings", "method": {"name": "r²SCAN", "program": "dft", "known_error": "These runs use's own PAW data, which differ from the ground state's."}, "notes": ["The gradients are for atoms at rest. Vzz is the tensor's principal value of largest size. A coupling is the size of eQVzz/h, for the isotope's tabulated quadrupole moment Q (Stone, IAEA, INDC(NDS)-0833, 2021). A site's number counts its element's sites in the structure's order.", "Spin–orbit coupling is left out, which can move the gradients at and beside Au. In our tests it moved some heavy elements' by next to nothing, and Bi's in Bi₂Se₃ by over half."], "caution": "Some of these results are doubtful; see the notes after them.", "structure": {"cell": {"a": 2.843, "b": 4.199, "c": 17.554}, "sites": [["Cu", "4i", 0, 0, 0.4328], ["Au", "2a", 0, 0, 0], ["Au", "4j", 0.5, 0, 0.3011], ["Al", "4j", 0.5, 0, 0.1412]], "relaxed_in": "r²SCAN", "starting_structure": "a calculated one from the Alexandria database"}, "values": {"sites": {"Cu": {"Vzz_1e21_V_per_m2": 2.48, "asymmetry": 0.22, "isotope": "63Cu", "quadrupole_coupling_size_MHz": 13.2, "highest_NQR_line_MHz": 6.64}, "Au1": {"Vzz_1e21_V_per_m2": 10.2, "asymmetry": 0.41, "Vzz_axis": "along c", "isotope": "197Au", "quadrupole_coupling_size_MHz": 135, "highest_NQR_line_MHz": 69.5}, "Au2": {"Vzz_1e21_V_per_m2": 6.93, "asymmetry": 0.94, "Vzz_axis": "along b", "isotope": "197Au", "quadrupole_coupling_size_MHz": 91.6, "highest_NQR_line_MHz": 52.1}, "Al": {"Vzz_1e21_V_per_m2": -1.34, "asymmetry": 0.47, "isotope": "27Al", "quadrupole_coupling_size_MHz": 4.74, "highest_NQR_line_MHz": 1.37}}}, "ground_state": {"method": "r²SCAN", "program": "dft", "energy_above_hull_meV_per_atom": 91, "magnetic_order": "none"}, "notes_on_the_results": {"notes": ["At Au2, a coarser mesh of k-points changes the gradient by 6%.", "By Löwdin's projections in the DFT code, Au1's d orbitals hold 9.67 electrons, and dxy + dx²−y² − (dxz + dyz)/2 − dz² is +0.05, with z along the axis of Vzz; Au2's d orbitals hold 9.65 electrons, and dxy + dx²−y² − (dxz + dyz)/2 − dz² is +0.03, with z along the axis of Vzz. These counts move charge from anions to cations, so they compare only between sites with like neighbours, and to about 0.03 electron. A positive imbalance makes Vzz more positive, but uneven p orbitals, which aren't counted, often outweigh it.", "The gradient at Au1 and Au2 is less sure than the known error says. Those of linear gold(I) were 11 to 38% too small, and those of square-planar gold(III) up to 1.9 mm/s off, most of all where the measured one is near zero.", "At Cu and Al, a coarser mesh of k-points may change the gradient by up to a quarter, or by 0.04 × 10²¹ V/m² where it is small.", "Where the asymmetry is near 1, Vzz's sign and axis say little."]}, "run_times": {"this_property": ["r²SCAN single point with electric field gradients (7 atoms, 4,096 k-points): 69 s on 4 vCPUs (Intel Xeon).", "r²SCAN single point with electric field gradients on a coarser k-mesh as a check (7 atoms, 1,875 k-points): 55 s on 4 vCPUs (Intel Xeon).", "r²SCAN single point (7 atoms, 960 k-points): 55 s on 4 vCPUs (Intel Xeon).", "Together these used 12 vCPU-minutes."]}}